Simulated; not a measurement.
{"formula": "RbCoScS3", "space_group": "P2_1/m", "property": "electric field gradients and quadrupole couplings", "method": {"name": "r²SCAN", "program": "dft", "known_error": "In our tests on 74 crystals, none a known magnet or with a U, 83 quadrupole couplings lay typically 10% from the measured ones, but small ones can be far off, and in four salts with nearly degenerate d orbitals Fe's Mössbauer splittings were mostly 1.6 to 3 times too large."}, "notes": ["The gradients are for atoms at rest. Vzz is the tensor's principal value of largest size. A coupling is the size of eQVzz/h, for the isotope's tabulated quadrupole moment Q (Stone, IAEA, INDC(NDS)-0833, 2021). A site's number counts its element's sites in the structure's order.", "The gradients are those of the magnetic state, whose order, uneven filling of the orbitals or slight distortion can give a site a gradient or an asymmetry that the structure's symmetry forbids. Where it makes a site's atoms differ, the largest is given. An NQR line leaves out the hyperfine field of that order, which would split it.", "The remaining notes are on the crystal's structure and ground state.", "r²SCAN's large moments can open a gap in a chalcogenide or pnictide of Fe, Co or Ni that is really a metal, as FeSe is, though a real gap may also be over twice as wide.", "r²SCAN can choose the wrong magnetic order, or give one to a crystal that really has none."], "structure": {"cell": {"a": 8.808, "b": 3.807, "c": 9.389, "beta": 111.86}, "sites": [["Rb", "2e", 0.2164, 0.25, 0.2405], ["Co", "2e", 0.0813, 0.25, 0.609], ["Sc", "2e", 0.6677, 0.25, 0.134], ["S", "2e", 0.1288, 0.25, 0.8612], ["S", "2e", 0.5231, 0.25, 0.8466], ["S", "2e", 0.8104, 0.25, 0.4555]], "relaxed_in": "r²SCAN", "starting_structure": "a calculated one from the Open Quantum Materials Database"}, "values": {"sites": {"Rb": {"Vzz_1e21_V_per_m2": -3.92, "asymmetry": 0.66, "isotope": "87Rb", "quadrupole_coupling_size_MHz": 12.7, "highest_NQR_line_MHz": 6.77}, "Co": {"Vzz_1e21_V_per_m2": 4.08, "asymmetry": 0.34, "isotope": "59Co", "quadrupole_coupling_size_MHz": 41.4, "highest_NQR_line_MHz": 8.77}, "Sc": {"Vzz_1e21_V_per_m2": 1.63, "asymmetry": 0.44, "Vzz_axis": "towards a neighbouring S", "isotope": "45Sc", "quadrupole_coupling_size_MHz": 8.67, "highest_NQR_line_MHz": 1.82}, "S1": {"Vzz_1e21_V_per_m2": 3.9, "asymmetry": 0.07, "isotope": "33S", "quadrupole_coupling_size_MHz": 6.55, "highest_NQR_line_MHz": 3.28}, "S2": {"Vzz_1e21_V_per_m2": -0.56, "asymmetry": 0.45, "isotope": "33S", "quadrupole_coupling_size_MHz": 0.945, "highest_NQR_line_MHz": 0.489}, "S3": {"Vzz_1e21_V_per_m2": -2.98, "asymmetry": 0.22, "isotope": "33S", "quadrupole_coupling_size_MHz": 5.0, "highest_NQR_line_MHz": 2.52}}}, "ground_state": {"method": "r²SCAN", "program": "dft", "energy_above_hull_meV_per_atom": 5, "magnetic_order": "antiferromagnetic"}, "run_times": {"this_property": ["r²SCAN single point with electric field gradients (24 atoms, 72 k-points, spin-polarised): 1.7 min on 16 vCPUs (Intel Xeon)."]}}